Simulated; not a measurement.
{"formula": "RhAs3", "space_group": "Im-3", "property": "relaxed structure and ground state", "method": {"name": "RPBE", "program": "dft", "in_general": "The crystal is relaxed with density functional theory in a plane-wave PAW code, using RPBE, a GGA functional, with spin. DFT starts from a learned potential's guess (PET-MAD or PET-OMat) where that lies near the starting structure, and from the starting structure too where the guess goes far. A few collinear magnetic orders are tried wherever a moment survives, and the relaxation keeps the starting symmetry unless such an order lowers it. All this is at 0 K, for perfectly ordered crystals, without zero-point energy, spin–orbit coupling, a Hubbard U or long-range dispersion forces."}, "values": {"volume_Å3_per_atom": 20.01, "density_g_per_cm3": 6.8, "formation_energy_eV_per_atom": -0.363, "band_gap_eV": 0.0, "magnetic_order": "none"}, "structure": {"cell": {"a": 8.62}, "sites": [["Rh", "8c", 0.25, 0.25, 0.25], ["As", "24g", 0, 0.1464, 0.3486]], "relaxed_in": "RPBE", "starting_structure": "a measured one from the Crystallography Open Database", "before_relaxation": {"space_group": "Im-3", "cell": {"a": 8.451}, "sites": [["Rh", "8c", 0.25, 0.25, 0.25], ["As", "24g", 0, 0.1459, 0.3483]]}}, "measured": ["Measured at an unlisted temperature: a = 8.451 Å (Acta Chemica Scandinavica A 28, 99, 1974; COD 9015095). The relaxed volume is 6.1% larger. In the measured cell, the relaxed fractional coordinates put every atom within 0.01 Å of its measured place."], "notes_on_the_results": {"notes": ["Relaxed RhAs₃: space group Im-3, 16 atoms in the primitive cell, 20.01 Å³ per atom, 6.80 g/cm³", "Neighbours: Rh has 6 As at 2.48 Å [RhAs₆ octahedron, angles 84 to 96°]. As has 2 Rh at 2.48 Å and 2 As at 2.52 and 2.61 Å.", "Formation energy: −0.363 eV per atom, from fcc Rh (space group Fm-3m) and grey As (space group R-3m).", "Magnetism: no moments survive from a start with parallel spins.", "Band gap (RPBE): none, as the valence and conduction bands overlap, by at least 0.03 eV. The density of states at the Fermi level, averaged over about 0.1 eV, is under 0.02 per eV per atom."]}, "run_times": {"this_calculation": ["RPBE single point, 4 runs (16 atoms): from 4 s (5×5×5 k-mesh, light settings) to 8 s (256 k-points) on 4 vCPUs (AMD EPYC), summing to 24 s.", "RPBE relaxation (16 atoms, 5×5×5 k-mesh, 5 steps): 9 s on 4 vCPUs (AMD EPYC).", "RPBE single point with band energies, 2 runs (16 atoms, 6×6×6 k-mesh): 9 s (bands at 59 k-points) and 22 s (bands at 151 k-points) on 16 vCPUs.", "RPBE single point with band energies, 2 runs (16 atoms, 6×6×6 k-mesh): 9 s (bands at 10 k-points) and 10 s (bands at 12 k-points) on 4 vCPUs (AMD EPYC).", "Together these used 12 vCPU-minutes."]}}